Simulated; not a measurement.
{"fragment": "NH", "formula": "HN", "face": "CsCl-type RuSi(110)", "about": "Part of a network of reactions for the thermal atomic layer deposition of RuSi on itself. The slab was cut from the crystal at rev-vdW-DF2's lattice (a = 2.931 Å), and is 6.3 Å thick, with its lowest 50% of atoms held and Ru and Si outermost. In rev-vdW-DF2 it had the lowest surface energy of 8 endings of 5 low-index faces that aren't polar, each in its smallest cell, at chemical potentials midway between those of the film's equilibria with its two neighbouring solids. In rev-vdW-DF2's tests of this slab with Cl, CO and an adatom, a finer k-mesh than the energies' moved an energy of adsorption by up to 0.03 eV (1.5%), a wider cell (where the site was the same) by 0.02 eV (1.1%), and more held layers by 0.04 eV (2.2%), where the percentages are of those energies' mean size. The film is taken to be this form of the crystal, though it may grow in another, or be amorphous.", "method": "Plane-wave PAW DFT. rev-vdW-DF2 made the structures and vibrations, from starts that learned potentials proposed, and r²SCAN+rVV10, optB88-vdW and RPBE are single points on those structures. optB88-vdW is close kin to rev-vdW-DF2, so their agreement shows little, and RPBE has no dispersion, so it binds large fragments too weakly. A star marks what is adsorbed. Each fragment is alone in its cell on a clean face, where a film that grows is crowded and rough. Energies are electronic, with no zero-point energy unless they say so. The slab is Ru32Si32, with its lowest 32 atoms held, in a cell of 0.97 nm² by 22.5 Å, with a dipole correction. Its k-mesh is 2×2 shifted for structures and 3×3 for energies, which are extrapolated from a Gaussian smearing of 0.2 eV. Each energy had a search for lower electronic states. rev-vdW-DF2's also tested for a magnet, and the other methods have spin only where it found one. Free molecules and solids were relaxed in rev-vdW-DF2 too, in cells and meshes of their own, and each method has one cutoff for them and the slab. Atoms count as bonded within 1.22 times the sum of their covalent radii plus 0.1 Å, and hollows of different stacking aren't told apart. Wavenumbers are with the slab held still, so by the reduced mass the stretch of a bond to one of its atoms is too low, by up to about half where that atom is much the lighter.", "search": "The learned potential PET-MAD relaxed 32 starts, which were made by docking it at random sites. It then tried 16 changes to the lowest. Another learned potential relaxed 48 more starts. DFT relaxed 2 of the proposed structures.", "known_errors": ["Against 9 binding energies of H, O and small molecules on Ru, Rh and Ir, derived from measurements, the mean absolute error was 0.33 eV (29% of the mean size) in rev-vdW-DF2, 0.49 (43%) in r²SCAN+rVV10, 0.33 (29%) in optB88-vdW and 0.29 (25%) in RPBE. In rev-vdW-DF2, all of them were too strong. RPBE's error is mostly that of NH₃ and two alkanes, which it binds too weakly or not at all. In rev-vdW-DF2, 7 differences between them of over 0.2 eV (0.61 on average) were 25% off, and 100% had the right sign. So rev-vdW-DF2 missed our pass mark (0.2 eV and 25%, with differences under 50% off and 85% right in sign). Trends between faces are barely tested. No measured case had a halogen, a precursor or a large ligand, or was on Mo or a compound.", "A random 75 early fragments were searched again, about three times as hard and from another seed. In rev-vdW-DF2 that found a state over 0.1 eV lower (3% of a mean formation energy) in 6 of them, by at most 0.8 eV. The larger ones among them had had about 50 to 65 starts on PET-MAD, where later ones have 112."], "formation_energy_eV": {"reaction": "NH3(g) → NH* + H2(g)", "rev-vdW-DF2": -0.1, "r²SCAN+rVV10": -0.12, "optB88-vdW": -0.13, "RPBE": 0.49, "range": "0.62 eV, 295% of their mean size (0.03 eV without RPBE)", "signs": "differ, but only by RPBE's"}, "in_rev-vdW-DF2": {"bonded": "N to 2 Ru and 1 Si", "bonds_to_the_slab_Å": {"N1–Si(s)": [1.74], "N1–Ru(s)": [2.12, 2.12]}, "own_bonds_Å": {"N1–H2": 1.02}, "bader_charge_e": -1.09, "bader_charges_e": {"N1": -1.49, "H2": 0.4}, "work_function_eV": {"clean": 5.14, "with_it": 4.83}, "d_band_centre_of_the_bonded_atoms_when_clean_eV": -1.33, "largest_move_of_a_slab_atom_Å": 0.33, "wavenumbers_cm-1": "375 449 629 669 860 3417", "poses_and_their_eV_above_it_on_the_structures_mesh": [["N to 2 Ru and 1 Si", 0.0], ["N to 2 Ru and 2 Si", 0.41]], "structure_Å": "N1 0.00 0.00 1.01; H2 -0.01 0.01 2.03; Si(s) -1.17 0.83 0.01; Ru(s) 0.07 -1.79 -0.12; Ru(s) 1.71 0.53 -0.12"}, "run_times": ["a search for a fragment's poses with the learned potential PET-MAD (66 atoms): 52 s on 16 vCPUs (AMD EPYC).", "relaxations with a learned potential, and not DFT (66 atoms): 4 s on one shared H100.", "rev-vdW-DF2 relaxation of a slab, 3 runs (64 to 66 atoms): 22 to 39 s each on 16 vCPUs (AMD EPYC).", "rev-vdW-DF2 single point on a slab, with a search for lower electronic states, 3 runs (64 to 66 atoms): 13 to 906 s each on 16 vCPUs (AMD EPYC, Intel Xeon).", "r²SCAN+rVV10 single point on a slab, with a search for lower electronic states, 2 runs (64 to 66 atoms): 57 to 82 s each on 16 vCPUs (AMD EPYC).", "optB88-vdW single point on a slab, with a search for lower electronic states, 2 runs (64 to 66 atoms): 25 to 116 s each on 16 vCPUs (AMD EPYC, Intel Xeon).", "RPBE single point on a slab, with a search for lower electronic states, 2 runs (64 to 66 atoms): 15 to 77 s each on 16 vCPUs (AMD EPYC, Intel Xeon).", "rev-vdW-DF2 force constants of an adsorbate by finite differences in the DFT code (66 atoms): 327 s on 16 vCPUs (Intel Xeon)."]}